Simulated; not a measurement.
{"formula": "AgRhO2", "space_group": "R-3m", "property": "point defect", "of": {"defect": "Sr on Ag's site"}, "method": {"name": "DD-RSH-CAM supercell at one k-point, with the atoms held where r²SCAN left them after a search in PBEsol, and corrected for its size", "program": "VASP 6.6.1, with our DFT code for the band gap and the permittivities, and pydefect 0.10.1 for the correction", "known_error": "Seventeen donors' levels were 0.19 eV from measured ones on average, but the six deeper than 0.1 eV were 0.4 off and the worst 1.7."}, "notes": ["Charges from +1 to −1 were calculated, in a supercell of 72 atoms whose images lie 9.9 Å apart. There, at one mean-value k-point, away from Γ, VASP relaxed eight defect structures with PBEsol, and then, with r²SCAN, the best at each charge that the defect held. A relaxation stops, often at its first step in the second functional, once it is predicted to gain under 4 meV more in the first or 8 meV in the second, and that gain is counted. One that runs out of steps may have up to 50 meV left. The size correction (after Kumagai and Oba) uses a static permittivity of 11.8 to 12.4 by axis.", "Only the nearest neighbours are listed, so longer bonds may be left out.", "A shallow level's depth isn't the hybrid's own, since the model takes its mass and permittivity from the study in r²SCAN.", "The remaining notes are on the crystal's structure and ground state.", "r²SCAN puts Cu's and Ag's filled d levels too high, so such a compound's gap is typically 0.8 to 1.5 eV too narrow, and can close."], "caution": "Some of these results are doubtful; see the notes after them.", "values": {"host_band_gap_eV": 2.42, "stable_charges": [1, 0], "further_charges_may_be_stable": true, "transition_levels": [{"charges": "+1/0", "above_valence_band_eV": 2.38, "below_conduction_band_eV": 0.04, "kind": "shallow donor"}]}, "structure": {"cell": {"a": 3.075, "c": 18.684}, "sites": [["Ag", "3a", 0, 0, 0], ["Rh", "3b", 0, 0, 0.5], ["O", "6c", 0, 0, 0.1126]], "relaxed_in": "r²SCAN", "starting_structure": "a calculated one from the Materials Project"}, "ground_state": {"method": "r²SCAN", "program": "our DFT code", "energy_above_hull_meV_per_atom": 0, "magnetic_order": "none"}, "notes_on_the_results": {"notes": ["VASP then ran DD-RSH-CAM on two of the defect's structures and on the perfect cell, with the atoms held. Those are the states that were stable in r²SCAN or might become so, and the hybrid hasn't tested any other charge. The valence-band top is the perfect cell's highest level, moved by r²SCAN's step from its k-point to the true top, and the gap of 2.4 eV is DD-RSH-CAM's by our DFT code. DD-RSH-CAM's share of exact exchange falls from 100% at short range to 10% at long range, which is the inverse of the crystal's electronic permittivity, and is half way between at 0.3 Å. Where a band edge is made of d levels whose shell isn't full, DD-RSH-CAM's gap can be far too wide: by 1 to 3 eV in the monoxides from MnO to NiO (Liu et al., 2020, J. Phys.: Condens. Matter 32, 015502). In our tests it is 0.7 eV too wide in TiO₂, whose shell is empty, and in LiCoO₂, whose cobalt has no moment, it is 6.5 eV where HSE06 gives 4.2.", "As the Fermi level rises through the gap, the defect's charge goes from +1 to 0. (+1/0) is shallow: no deeper state of its electron was found, and a hydrogen-like model with a calculated band mass of 0.47 free-electron masses binds it by roughly 0.044 eV. No negative state was found to be stable in the gap.", "Counting from the valence-band top, the study from r²SCAN's energies, in HSE06's gap of 2.1 eV, has (+1/0) shallow, about 0.044 eV from the conduction-band bottom by a hydrogen-like model.", "At a charge of +1, it has 2 O at 2.27 Å, where Ag had 2 O at 2.10 Å, and lies 0.5 Å off the site.", "In DD-RSH-CAM some of the charge is in a band at a charge of 0, so that state is left out.", "This method can miss carriers that trap themselves on low-spin Co in its oxides, so it may miss one on Rh here, and a shallow level may in truth be deep. At a charge of −1 the extra electrons spread widely from each of the search's usual starting structures that settled in PBEsol, whose conduction band lies too low. So two distorted starting structures were relaxed again at a k-point where that band lies 0.37 eV higher. None gave a settled structure with those electrons localised in the gap. A DX centre isn't ruled out.", "These further numbers aren't settled. A state at a charge of 0 isn't counted, since some of the charge is in a band. If it is counted, then by DD-RSH-CAM's own states, at +1 and 0, (+1/0) lies 0.01 eV below the conduction-band bottom. The energy of so spread an electron depends on the cell. At its one k-point, the perfect crystal's lowest empty level lies 0.40 eV above the conduction-band bottom, and the electron gains up to 0.18 eV by exchange with itself."]}, "run_times": {"this_property": ["Our DFT code, r²SCAN DFPT permittivity and Born charges with their ground state (4 atoms, 400 k-points, further k-points of its own for the field's response): 21 s on 4 vCPUs (AMD EPYC).", "Our DFT code, RPA@r²SCAN dielectric matrix at one q-point with its ground state (4 atoms, 16 k-points, 458 empty bands, 150 eV screening cutoff): 4 s on 4 vCPUs (AMD EPYC).", "Our DFT code, DD-RSH-CAM single point (4 atoms, 432 k-points): 20 s on 16 vCPUs (AMD EPYC).", "Our DFT code, DD-RSH-CAM's screened stand-in single point with band energies (4 atoms, 432 k-points, bands at 4 k-points): 47 s on 16 vCPUs (AMD EPYC).", "Our DFT code, r²SCAN single point (4 atoms, 256 k-points): 4 s on 4 vCPUs (AMD EPYC).", "Our DFT code, HSE06 single point with band energies (4 atoms, 432 k-points, bands at 4 k-points): 52 s on 16 vCPUs (AMD EPYC).", "Our DFT code, r²SCAN single point with band energies (4 atoms, 432 k-points, bands at 4 k-points): 4 s on 4 vCPUs (AMD EPYC).", "Our DFT code, r²SCAN DFPT Γ-point phonons, permittivity and Born charges with their ground state (4 atoms, 400 k-points, further k-points of its own for the field's response): 33 s on 4 vCPUs (Intel Xeon).", "pydefect, finite-size charge corrections, 7 runs: 2 to 3 s each on 4 vCPUs, summing to 20 s.", "Its runs, timed or not, include those on the perfect crystal, and the semilocal search for the defect's structures."]}}